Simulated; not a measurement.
{"material": "IrTe₂ on β-Ga₂O₃(100)", "family": "contacts to zinc oxide and gallium oxide", "design": {"semiconductor": "beta-Ga2O3", "face": "(100)", "contact": "IrTe2"}, "name": "IrTe₂ on β-Ga₂O₃(100)", "semiconductor": "beta-Ga2O3", "semiconductor_face": "(100)", "contact": "IrTe2", "contact_structure": "relaxed from COD 9009106", "contact_space_group": "P-3m1", "spin": "none, so any magnetic order is left out", "terminating_element": null, "segregated_element": null, "method": "Periodic cells of alternating semiconductor and contact, each with two interfaces and its own orientation of the contact, which takes the strain. The learned potential PET-MAD chose each cell's endings and arrangement. The DFT code then relaxed all but the semiconductor's middle in r²SCAN (PAW, 480 eV). A barrier joins r²SCAN's Fermi level to the bulk's HSE06 band edges through the electrostatic potential in that middle. It and the interface energy are means of the cell's two interfaces. The interface energy is against the bulk semiconductor and the strained contact, whose strain energy is the learned potential's, at the chemical potentials given, which are in the middle of any range that is left free, and against the pure element for any added atoms. That with no reservoir has each cell at the potentials that favour it least, of those that the two crystals allow. A relaxation has settled once its forces are under 0.12 eV/Å and the next step promises under 0.03 eV, or once they are under 0.35 eV/Å and two steps have gained under 0.03 eV.", "check_against_measurements": {"summary": "This method failed its comparison with measurements on such contacts. Against published electron barriers of 28 contacts on ZnO and β-Ga₂O₃, it was 0.57 eV off (root mean square), and 0.28 eV too low on average. The difference between two contacts was 0.75 eV off, which is worse than the 0.25 eV of predicting none, as it makes barriers vary with the metal far more than measured ones do. Compounds and interface energies are unchecked. That comparison came before the search was made to favour stoichiometric faces, and a rerun of most of its cases was still worse than predicting none. The calculated gaps of ZnO and β-Ga₂O₃ are only 2.50 and 4.19 eV, against a measured 3.35 (as quoted in Allen's thesis, University of Canterbury, 2008) and 4.88 (as quoted by Mock et al., Physical Review B 96, 245205, 2017), so hole barriers are probably too low. So these values are this method's, and aren't known to be a real contact's.", "properties": {}}, "notes": ["every interface is clean and at 0 K; the search lets the outer 3 to 4 Å of each crystal mix, which for a reactive metal can take up most or all of the contact, as that may be only 11 Å thick", "the search is short and can miss the lowest arrangement, and the barriers have no image lowering or band bending", "the k-mesh is shifted to leave out the zone's centre, so states at a band's very edge aren't sampled; a negative barrier means that the Fermi level lies in the band, and its size is rough", "in choosing the cells, any more or less O than a stoichiometric face has was priced at whichever end of the semiconductor's range of chemical potentials favours it least"], "caution": "Some of these results are doubtful; see the notes after them.", "electron_barrier_eV": 1.39, "hole_barrier_eV": 2.79, "hse06_band_gap_eV": 4.19, "interface_energy_J_per_m2": 1.07, "interface_energy_with_no_reservoir_J_per_m2": 1.24, "values_are": "means over the cells", "cells_without_a_result": 0, "barrier_standard_error_eV": 0.14, "barrier_standard_error_is": "from the 0.27 eV by which such a contact's cells usually scatter", "chemical_potentials_against_the_elements_eV": {"Ga": -2.61, "O": -1.74, "Ir": -0.46, "Te": -0.23}, "cells": [{"contact_face": "(10-11)", "contact_strains_percent": [-2.2, -6.8], "area_angstrom2": 70.6, "formula": "Ga64Ir12O96Te30", "electron_barrier_eV": 1.52, "hole_barrier_eV": 2.67, "interface_energy_J_per_m2": 1.0, "k_mesh": [4, 4, 1], "largest_force_eV_per_angstrom": 0.06, "relaxation_settled": true, "thickest_mixed_layer_angstrom": 0.0, "contact_atoms": 42, "contact_atoms_over_3.6_angstrom_from_the_semiconductors": 34, "structure_from_the_learned_potential": {"lattice_angstrom": [[6.077, 5.808, 0.0], [-6.077, 5.808, 0.0], [0.902, 2.33, 40.974]], "species": ["Te", "Te", "Te", "Ir", "Ir", "Ir", "Te", "Te", "Te", "Te", "Te", "Te", "O", "O", "O", "O", "O", "O", "O", "O", "Ga", "Ga", "Ga", "Ga", "Ga", "Ga", "Ga", "Ga", "O", "O", "O", "O", "O", "O", "O", "O", "Ga", "Ga", "Ga", "Ga", "Ga", "Ga", "Ga", "Ga", "O", "O", "O", "O", "O", "O", "O", "O", "O", "O", "O", "O", "O", "O", "O", "O", "Ga", "Ga", "Ga", "Ga", "Ga", "Ga", "Ga", "Ga", "O", "O", "O", "O", "O", "O", "O", "O", "Ga", "Ga", "Ga", "Ga", "Ga", "Ga", "Ga", "Ga", "O", "O", "O", "O", "O", "O", "O", "O", "O", "O", "O", "O", "O", "O", "O", "O", "Ga", "Ga", "Ga", "Ga", "Ga", "Ga", "Ga", "Ga", "O", "O", "O", "O", "O", "O", "O", "O", "Ga", "Ga", "Ga", "Ga", "Ga", "Ga", "Ga", "Ga", "O", "O", "O", "O", "O", "O", "O", "O", "O", "O", "O", "O", "O", "O", "O", "O", "Ga", "Ga", "Ga", "Ga", "Ga", "Ga", "Ga", "Ga", "O", "O", "O", "O", "O", "O", "O", "O", "Ga", "Ga", "Ga", "Ga", "Ga", "Ga", "Ga", "Ga", "O", "O", "O", "O", "O", "O", "O", "O", "Te", "Te", "Te", "Te", "Te", "Te", "Ir", "Ir", "Ir", "Te", "Te", "Te", "Te", "Te", "Te", "Ir", "Ir", "Ir", "Te", "Te", "Te", "Te", "Te", "Te", "Ir", "Ir", "Ir", "Te", "Te", "Te"], "cartesian_positions_angstrom": [[-1.222, 5.853, -17.265], [-1.138, 1.964, -17.194], [-1.124, 9.749, -17.209], [0.846, 5.849, -15.587], [1.006, 9.698, -15.574], [1.003, 2.016, -15.566], [-5.944, 5.853, -14.088], [-0.108, 3.882, -14.061], [-0.091, 7.827, -14.071], [3.103, 5.819, -14.059], [-2.97, 8.511, -13.981], [-2.966, 3.196, -13.986], [-1.51, 1.686, -11.012], [1.505, 1.678, -10.989], [-1.511, 10.011, -10.991], [1.519, 7.486, -10.985], [-1.509, 7.479, -10.964], [1.504, 10.018, -10.966], [1.519, 4.209, -10.96], [-1.511, 4.216, -10.937], [-3.04, 2.955, -10.75], [3.037, 2.929, -10.747], [0.001, 8.743, -10.705], [0.001, 2.949, -10.705], [4.561, 5.854, -10.098], [-4.565, 5.854, -10.073], [1.526, 5.854, -10.069], [-1.516, 5.854, -10.046], [3.052, 5.867, -9.031], [-0.01, 0.058, -9.026], [-3.048, 5.87, -9.018], [0.011, 5.869, -9.012], [-3.039, 2.911, -8.841], [3.039, 2.915, -8.839], [-0.0, 8.726, -8.817], [0.001, 2.908, -8.817], [1.525, 8.754, -7.8], [1.526, 2.945, -7.8], [-1.526, 2.945, -7.802], [-1.525, 8.755, -7.799], [3.041, 5.764, -7.063], [-0.003, 11.57, -7.062], [-3.041, 5.763, -7.057], [0.003, 5.76, -7.056], [-1.52, 4.564, -6.963], [1.525, 4.563, -6.959], [-4.558, 4.563, -6.957], [4.556, 4.562, -6.954], [1.525, 7.152, -6.87], [-1.521, 7.152, -6.87], [-4.557, 7.152, -6.869], [4.554, 7.152, -6.87], [-3.037, 5.966, -5.047], [0.001, 0.158, -5.05], [0.0, 5.966, -5.05], [3.038, 5.967, -5.047], [-3.038, 8.578, -4.931], [0.0, 2.77, -4.931], [0.0, 8.578, -4.931], [3.038, 8.578, -4.931], [-1.519, 7.369, -4.864], [1.519, 1.561, -4.864], [1.519, 7.369, -4.864], [-1.519, 1.561, -4.864], [-3.038, 4.38, -4.054], [0.0, 10.188, -4.054], [0.0, 4.38, -4.054], [3.038, 4.38, -4.054], [-1.519, 4.423, -3.02], [-4.557, 4.423, -3.02], [1.519, 4.423, -3.02], [4.557, 4.423, -3.02], [-1.519, 7.234, -2.931], [-4.557, 7.234, -2.931], [1.519, 7.234, -2.931], [4.557, 7.234, -2.931], [0.0, 7.276, -1.897], [-3.038, 7.276, -1.897], [3.038, 7.276, -1.897], [0.0, 1.469, -1.897], [-1.519, 4.288, -1.087], [1.519, 10.096, -1.087], [1.519, 4.288, -1.087], [-1.519, 10.096, -1.087], [0.0, 3.079, -1.02], [-3.038, 3.079, -1.02], [3.038, 3.079, -1.02], [0.0, 8.886, -1.02], [0.0, 5.69, -0.913], [-3.038, 5.69, -0.913], [3.038, 5.69, -0.913], [0.0, 11.498, -0.913], [-1.519, 4.504, 0.913], [-4.557, 4.504, 0.913], [1.519, 4.504, 0.913], [4.557, 4.504, 0.913], [-1.519, 7.116, 1.02], [-4.557, 7.116, 1.02], [1.519, 7.116, 1.02], [4.557, 7.116, 1.02], [0.0, 5.907, 1.087], [-3.038, 5.907, 1.087], [3.038, 5.907, 1.087], [0.0, 0.099, 1.087], [-1.519, 2.918, 1.897], [1.519, 8.726, 1.897], [1.519, 2.918, 1.897], [-1.519, 8.726, 1.897], [0.0, 2.961, 2.931], [-3.038, 2.961, 2.931], [3.038, 2.961, 2.931], [0.0, 8.769, 2.931], [0.0, 5.772, 3.02], [-3.038, 5.772, 3.02], [3.038, 5.772, 3.02], [0.0, 11.58, 3.02], [1.519, 5.814, 4.054], [-1.519, 5.814, 4.054], [4.557, 5.814, 4.054], [-4.557, 5.814, 4.054], [0.0, 2.826, 4.864], [3.038, 8.634, 4.864], [-3.038, 8.634, 4.864], [0.0, 8.634, 4.864], [1.519, 1.616, 4.931], [-1.519, 1.616, 4.931], [-1.519, 7.424, 4.931], [1.519, 7.424, 4.931], [1.519, 4.227, 5.047], [-1.52, 4.228, 5.049], [-1.519, 10.037, 5.05], [1.518, 10.036, 5.047], [0.002, 8.849, 6.872], [-3.038, 3.041, 6.871], [0.003, 3.041, 6.871], [3.034, 3.041, 6.872], [0.001, 5.632, 6.958], [-3.038, 5.631, 6.961], [0.001, 11.438, 6.967], [3.032, 5.631, 6.964], [4.553, 4.434, 7.055], [-4.556, 4.43, 7.056], [-1.518, 4.433, 7.061], [1.515, 4.43, 7.062], [0.008, 7.248, 7.801], [-3.041, 7.248, 7.802], [0.008, 1.442, 7.803], [3.034, 7.249, 7.802], [4.559, 7.283, 8.818], [-1.517, 7.275, 8.819], [-4.554, 7.281, 8.841], [1.52, 7.277, 8.841], [-1.531, 10.132, 9.012], [1.53, 10.132, 9.018], [-1.509, 4.326, 9.026], [1.506, 4.326, 9.031], [-0.002, 10.148, 10.046], [3.032, 4.341, 10.07], [-3.03, 4.341, 10.074], [-0.004, 4.341, 10.099], [4.556, 7.246, 10.707], [-1.52, 7.26, 10.708], [-4.555, 7.239, 10.749], [1.521, 7.266, 10.75], [-0.007, 0.17, 10.936], [3.041, 5.985, 10.961], [-3.021, 5.984, 10.966], [-0.009, 8.522, 10.964], [-3.039, 8.516, 10.986], [3.052, 8.517, 10.99], [-0.006, 5.992, 10.988], [-0.009, 2.7, 11.01], [-4.631, 6.973, 13.982], [1.443, 7.464, 13.985], [1.457, 4.317, 14.048], [4.661, 6.286, 14.073], [-1.414, 8.148, 14.084], [-1.637, 4.314, 14.103], [-2.538, 6.279, 15.575], [3.54, 8.15, 15.574], [3.696, 4.314, 15.593], [-0.399, 2.395, 17.2], [-0.411, 6.226, 17.212], [-0.317, 10.122, 17.27], [-3.284, 4.308, 17.195], [2.876, 6.211, 17.285], [-3.209, 8.226, 17.275], [5.031, 6.263, 18.873], [-1.067, 8.178, 18.872], [-1.128, 4.3, 18.868], [1.126, 8.171, 20.435], [1.11, 4.32, 20.396], [-4.925, 6.253, 20.448], [-1.748, 2.369, 20.58], [-1.763, 10.132, 20.543], [-1.79, 6.242, 20.53], [0.43, 10.124, 22.107], [0.406, 6.233, 22.107], [0.492, 2.389, 22.11], [2.562, 6.284, 23.69], [-3.429, 8.193, 23.778], [-3.504, 4.269, 23.703]]}, "structure_relaxed_in_r2scan": {"lattice_angstrom": [[6.077, 5.808, 0.0], [-6.077, 5.808, 0.0], [0.989, 2.341, 40.929]], "species": ["Te", "Te", "Te", "Ir", "Ir", "Ir", "Te", "Te", "Te", "Te", "Te", "Te", "O", "O", "O", "O", "O", "O", "O", "O", "Ga", "Ga", "Ga", "Ga", "Ga", "Ga", "Ga", "Ga", "O", "O", "O", "O", "O", "O", "O", "O", "Ga", "Ga", "Ga", "Ga", "Ga", "Ga", "Ga", "Ga", "O", "O", "O", "O", "O", "O", "O", "O", "O", "O", "O", "O", "O", "O", "O", "O", "Ga", "Ga", "Ga", "Ga", "Ga", "Ga", "Ga", "Ga", "O", "O", "O", "O", "O", "O", "O", "O", "Ga", "Ga", "Ga", "Ga", "Ga", "Ga", "Ga", "Ga", "O", "O", "O", "O", "O", "O", "O", "O", "O", "O", "O", "O", "O", "O", "O", "O", "Ga", "Ga", "Ga", "Ga", "Ga", "Ga", "Ga", "Ga", "O", "O", "O", "O", "O", "O", "O", "O", "Ga", "Ga", "Ga", "Ga", "Ga", "Ga", "Ga", "Ga", "O", "O", "O", "O", "O", "O", "O", "O", "O", "O", "O", "O", "O", "O", "O", "O", "Ga", "Ga", "Ga", "Ga", "Ga", "Ga", "Ga", "Ga", "O", "O", "O", "O", "O", "O", "O", "O", "Ga", "Ga", "Ga", "Ga", "Ga", "Ga", "Ga", "Ga", "O", "O", "O", "O", "O", "O", "O", "O", "Te", "Te", "Te", "Te", "Te", "Te", "Ir", "Ir", "Ir", "Te", "Te", "Te", "Te", "Te", "Te", "Ir", "Ir", "Ir", "Te", "Te", "Te", "Te", "Te", "Te", "Ir", "Ir", "Ir", "Te", "Te", "Te"], "cartesian_positions_angstrom": [[-1.228, 5.847, -17.242], [-1.141, 1.968, -17.188], [-1.125, 9.736, -17.198], [0.865, 5.848, -15.629], [1.013, 9.703, -15.612], [1.007, 2.009, -15.605], [-5.946, 5.852, -14.103], [-0.076, 3.88, -14.075], [-0.058, 7.826, -14.086], [3.088, 5.836, -14.115], [-2.961, 8.445, -14.051], [-2.963, 3.268, -14.037], [-1.512, 1.685, -10.985], [1.508, 1.679, -10.971], [-1.511, 10.007, -10.965], [1.52, 7.486, -10.963], [-1.515, 7.482, -10.939], [1.508, 10.014, -10.948], [1.52, 4.206, -10.941], [-1.515, 4.211, -10.914], [-3.038, 2.947, -10.736], [3.038, 2.932, -10.735], [0.001, 8.742, -10.704], [0.001, 2.945, -10.705], [4.56, 5.851, -10.088], [-4.564, 5.852, -10.069], [1.526, 5.851, -10.063], [-1.519, 5.852, -10.04], [3.05, 5.864, -9.017], [-0.008, 0.056, -9.015], [-3.05, 5.867, -9.005], [0.01, 5.867, -9.0], [-3.039, 2.914, -8.829], [3.039, 2.918, -8.828], [0.0, 8.727, -8.812], [0.002, 2.912, -8.812], [1.523, 8.756, -7.798], [1.525, 2.948, -7.798], [-1.523, 2.947, -7.802], [-1.523, 8.757, -7.799], [3.042, 5.765, -7.058], [-0.001, 11.571, -7.059], [-3.041, 5.763, -7.053], [0.002, 5.761, -7.051], [-1.521, 4.564, -6.956], [1.524, 4.564, -6.952], [-4.559, 4.563, -6.951], [4.557, 4.564, -6.95], [1.522, 7.152, -6.864], [-1.521, 7.152, -6.865], [-4.557, 7.152, -6.864], [4.557, 7.152, -6.865], [-3.038, 5.97, -5.038], [-0.0, 0.162, -5.039], [-0.0, 5.97, -5.039], [3.038, 5.971, -5.037], [-3.038, 8.578, -4.931], [0.0, 2.77, -4.931], [0.0, 8.578, -4.931], [3.038, 8.578, -4.931], [-1.519, 7.369, -4.864], [1.519, 1.561, -4.864], [1.519, 7.369, -4.864], [-1.519, 1.561, -4.864], [-3.038, 4.38, -4.054], [0.0, 10.188, -4.054], [0.0, 4.38, -4.054], [3.038, 4.38, -4.054], [-1.519, 4.423, -3.02], [-4.557, 4.423, -3.02], [1.519, 4.423, -3.02], [4.557, 4.423, -3.02], [-1.519, 7.234, -2.931], [-4.557, 7.234, -2.931], [1.519, 7.234, -2.931], [4.557, 7.234, -2.931], [0.0, 7.276, -1.897], [-3.038, 7.276, -1.897], [3.038, 7.276, -1.897], [0.0, 1.469, -1.897], [-1.519, 4.288, -1.087], [1.519, 10.096, -1.087], [1.519, 4.288, -1.087], [-1.519, 10.096, -1.087], [0.0, 3.079, -1.02], [-3.038, 3.079, -1.02], [3.038, 3.079, -1.02], [0.0, 8.886, -1.02], [0.0, 5.69, -0.913], [-3.038, 5.69, -0.913], [3.038, 5.69, -0.913], [0.0, 11.498, -0.913], [-1.519, 4.504, 0.913], [-4.557, 4.504, 0.913], [1.519, 4.504, 0.913], [4.557, 4.504, 0.913], [-1.519, 7.116, 1.02], [-4.557, 7.116, 1.02], [1.519, 7.116, 1.02], [4.557, 7.116, 1.02], [0.0, 5.907, 1.087], [-3.038, 5.907, 1.087], [3.038, 5.907, 1.087], [0.0, 0.099, 1.087], [-1.519, 2.918, 1.897], [1.519, 8.726, 1.897], [1.519, 2.918, 1.897], [-1.519, 8.726, 1.897], [0.0, 2.961, 2.931], [-3.038, 2.961, 2.931], [3.038, 2.961, 2.931], [0.0, 8.769, 2.931], [0.0, 5.772, 3.02], [-3.038, 5.772, 3.02], [3.038, 5.772, 3.02], [0.0, 11.58, 3.02], [1.519, 5.814, 4.054], [-1.519, 5.814, 4.054], [4.557, 5.814, 4.054], [-4.557, 5.814, 4.054], [0.0, 2.826, 4.864], [3.038, 8.634, 4.864], [-3.038, 8.634, 4.864], [0.0, 8.634, 4.864], [1.519, 1.616, 4.931], [-1.519, 1.616, 4.931], [-1.519, 7.424, 4.931], [1.519, 7.424, 4.931], [1.518, 4.224, 5.037], [-1.52, 4.224, 5.04], [-1.52, 10.032, 5.039], [1.518, 10.032, 5.038], [0.0, 8.85, 6.865], [-3.04, 3.042, 6.864], [-0.001, 3.042, 6.865], [3.034, 3.043, 6.865], [-0.002, 5.631, 6.952], [-3.039, 5.631, 6.952], [-0.0, 11.438, 6.956], [3.032, 5.63, 6.953], [4.554, 4.433, 7.052], [-4.557, 4.431, 7.054], [-1.52, 4.432, 7.059], [1.514, 4.43, 7.058], [0.002, 7.246, 7.801], [-3.044, 7.246, 7.799], [0.002, 1.439, 7.802], [3.03, 7.246, 7.799], [4.553, 7.283, 8.813], [-1.522, 7.276, 8.814], [-4.558, 7.281, 8.829], [1.517, 7.277, 8.83], [-1.532, 10.135, 9.001], [1.528, 10.134, 9.007], [-1.514, 4.329, 9.016], [1.506, 4.329, 9.017], [-0.004, 10.149, 10.041], [3.029, 4.343, 10.063], [-3.034, 4.342, 10.07], [-0.005, 4.343, 10.087], [4.554, 7.249, 10.705], [-1.524, 7.26, 10.707], [-4.561, 7.246, 10.735], [1.515, 7.261, 10.737], [-0.008, 0.175, 10.915], [3.034, 5.99, 10.941], [-3.03, 5.988, 10.948], [-0.008, 8.521, 10.942], [-3.044, 8.516, 10.963], [3.046, 8.514, 10.971], [-0.012, 5.994, 10.965], [-0.011, 2.701, 10.985], [-4.661, 6.902, 14.046], [1.414, 7.53, 14.057], [1.44, 4.332, 14.129], [4.605, 6.287, 14.092], [-1.489, 8.15, 14.102], [-1.68, 4.317, 14.118], [-2.567, 6.274, 15.626], [3.516, 8.159, 15.618], [3.659, 4.32, 15.645], [-0.425, 2.391, 17.214], [-0.439, 6.24, 17.223], [-0.338, 10.128, 17.271], [-3.277, 4.307, 17.262], [2.867, 6.216, 17.322], [-3.219, 8.23, 17.312], [5.027, 6.257, 18.886], [-1.066, 8.194, 18.879], [-1.108, 4.307, 18.875], [1.145, 8.183, 20.371], [1.131, 4.326, 20.351], [-4.91, 6.259, 20.398], [-1.718, 2.376, 20.602], [-1.73, 10.132, 20.583], [-1.753, 6.249, 20.556], [0.482, 10.12, 22.076], [0.465, 6.252, 22.068], [0.524, 2.394, 22.077], [2.634, 6.293, 23.618], [-3.375, 8.203, 23.676], [-3.432, 4.279, 23.63]]}}, {"contact_face": "(01-11)", "contact_strains_percent": [6.7, -3.9], "area_angstrom2": 52.9, "formula": "Ga48Ir8O72Te22", "electron_barrier_eV": 1.13, "hole_barrier_eV": 3.05, "interface_energy_J_per_m2": 1.1, "rough_electron_barriers_at_the_semiconductors_upper_and_lower_faces_from_the_field_in_its_middle_eV": [0.94, 1.32], "k_mesh": [4, 4, 1], "largest_force_eV_per_angstrom": 0.105, "relaxation_settled": true, "thickest_mixed_layer_angstrom": 0.0, "contact_atoms": 30, "contact_atoms_over_3.6_angstrom_from_the_semiconductors": 26, "structure_from_the_learned_potential": {"lattice_angstrom": [[3.038, 5.808, 0.0], [-6.077, 5.808, 0.0], [2.892, 2.323, 42.174]], "species": ["Te", "Ir", "Ir", "Te", "Te", "Te", "Te", "Te", "O", "O", "O", "O", "O", "O", "Ga", "Ga", "Ga", "Ga", "Ga", "Ga", "O", "O", "O", "O", "O", "O", "Ga", "Ga", "Ga", "Ga", "Ga", "Ga", "O", "O", "O", "O", "O", "O", "O", "O", "O", "O", "O", "O", "Ga", "Ga", "Ga", "Ga", "Ga", "Ga", "O", "O", "O", "O", "O", "O", "Ga", "Ga", "Ga", "Ga", "Ga", "Ga", "O", "O", "O", "O", "O", "O", "O", "O", "O", "O", "O", "O", "Ga", "Ga", "Ga", "Ga", "Ga", "Ga", "O", "O", "O", "O", "O", "O", "Ga", "Ga", "Ga", "Ga", "Ga", "Ga", "O", "O", "O", "O", "O", "O", "O", "O", "O", "O", "O", "O", "Ga", "Ga", "Ga", "Ga", "Ga", "Ga", "O", "O", "O", "O", "O", "O", "Ga", "Ga", "Ga", "Ga", "Ga", "Ga", "O", "O", "O", "O", "O", "O", "Te", "Te", "Ir", "Ir", "Te", "Te", "Te", "Te", "Te", "Te", "Ir", "Ir", "Te", "Te", "Te", "Te", "Ir", "Ir", "Te", "Te", "Te", "Te"], "cartesian_positions_angstrom": [[-0.605, 5.095, -17.265], [-3.931, 1.888, -17.044], [-1.012, -0.951, -17.024], [-3.56, 8.012, -16.844], [1.6, 5.287, -14.475], [-0.501, 7.23, -14.44], [-0.099, 3.077, -13.87], [-3.911, 7.332, -14.094], [-4.536, 7.478, -10.999], [-1.536, 1.679, -11.005], [-1.521, 7.495, -10.989], [-1.516, 10.01, -10.97], [1.545, 4.21, -10.958], [-1.542, 4.215, -10.965], [-3.028, 8.754, -10.697], [-3.044, 2.942, -10.701], [-0.003, 2.954, -10.775], [-4.552, 5.847, -10.074], [1.525, 5.859, -10.074], [-1.521, 5.858, -10.073], [0.006, 0.064, -9.027], [-3.038, 5.87, -9.02], [0.002, 5.87, -9.03], [-3.033, 8.72, -8.814], [-3.042, 2.912, -8.816], [0.001, 2.912, -8.86], [-1.518, 8.755, -7.78], [1.509, 2.945, -7.809], [-1.508, 2.946, -7.81], [-3.039, 11.574, -7.06], [-3.037, 5.763, -7.058], [0.002, 5.764, -7.062], [-4.557, 4.568, -6.955], [1.518, 4.564, -6.971], [-1.514, 4.562, -6.968], [-1.518, 7.149, -6.868], [-4.561, 7.156, -6.873], [1.523, 7.155, -6.876], [-3.038, 5.966, -5.051], [-0.001, 0.158, -5.05], [0.002, 5.966, -5.052], [-3.038, 8.578, -4.931], [0.0, 2.77, -4.931], [0.0, 8.578, -4.931], [-1.519, 7.369, -4.864], [-4.557, 7.369, -4.864], [-1.519, 1.561, -4.864], [-3.038, 4.38, -4.054], [-3.038, 10.188, -4.054], [0.0, 4.38, -4.054], [-1.519, 4.423, -3.02], [-4.557, 4.423, -3.02], [1.519, 4.423, -3.02], [-1.519, 7.234, -2.931], [-4.557, 7.234, -2.931], [1.519, 7.234, -2.931], [0.0, 7.276, -1.897], [-3.038, 7.276, -1.897], [0.0, 1.469, -1.897], [-1.519, 4.288, -1.087], [-1.519, 10.096, -1.087], [1.519, 4.288, -1.087], [0.0, 3.079, -1.02], [-3.038, 3.079, -1.02], [-3.038, 8.886, -1.02], [0.0, 5.69, -0.913], [-3.038, 5.69, -0.913], [-3.038, 11.498, -0.913], [-1.519, 4.504, 0.913], [-4.557, 4.504, 0.913], [1.519, 4.504, 0.913], [-1.519, 7.116, 1.02], [-4.557, 7.116, 1.02], [1.519, 7.116, 1.02], [0.0, 5.907, 1.087], [-3.038, 5.907, 1.087], [0.0, 0.099, 1.087], [-1.519, 2.918, 1.897], [-1.519, 8.726, 1.897], [1.519, 2.918, 1.897], [0.0, 2.961, 2.931], [-3.038, 2.961, 2.931], [-3.038, 8.769, 2.931], [0.0, 5.772, 3.02], [-3.038, 5.772, 3.02], [-3.038, 11.58, 3.02], [1.519, 5.814, 4.054], [-1.519, 5.814, 4.054], [-4.557, 5.814, 4.054], [0.0, 2.826, 4.864], [0.0, 8.634, 4.864], [-3.038, 8.634, 4.864], [-4.557, 7.424, 4.931], [-1.519, 1.616, 4.931], [-1.519, 7.424, 4.931], [1.519, 4.228, 5.05], [-1.519, 4.228, 5.05], [-1.521, 10.036, 5.05], [-3.039, 3.042, 6.87], [-3.039, 8.848, 6.874], [0.002, 3.04, 6.873], [-0.001, 5.624, 6.958], [-3.041, 5.628, 6.964], [-3.038, 11.435, 6.968], [-1.522, 4.428, 7.063], [1.518, 4.428, 7.063], [-4.559, 4.429, 7.064], [0.002, 7.245, 7.783], [-3.042, 7.246, 7.798], [0.008, 1.439, 7.8], [-1.515, 7.275, 8.813], [1.517, 7.279, 8.813], [-4.555, 7.28, 8.835], [1.514, 4.323, 9.031], [-1.521, 4.324, 9.031], [-1.518, 10.129, 9.032], [-3.04, 10.143, 10.081], [-0.003, 4.344, 10.084], [-3.039, 4.338, 10.088], [-1.519, 7.256, 10.698], [1.512, 7.248, 10.697], [-4.548, 7.249, 10.737], [-0.007, 0.182, 10.957], [-0.002, 5.99, 10.976], [-3.028, 5.986, 10.976], [-0.012, 2.706, 11.002], [-3.033, 8.506, 10.989], [0.002, 8.504, 10.995], [-5.279, 7.096, 14.074], [-0.287, 3.878, 14.176], [-4.504, 6.941, 16.591], [-1.421, 4.014, 16.616], [-1.882, 6.632, 16.564], [-4.106, 4.246, 16.722], [-1.165, 1.369, 16.867], [1.274, 3.771, 16.621], [-4.718, 6.755, 19.245], [-1.701, 3.898, 19.246], [-1.328, 9.915, 19.396], [1.734, 7.054, 19.472], [-0.955, 7.286, 19.589], [2.084, 4.382, 19.574], [1.397, 6.778, 22.145], [-1.593, 9.74, 22.057], [1.78, 4.144, 22.232], [-1.243, 7.079, 22.317], [-0.923, 4.43, 22.472], [-3.876, 7.302, 22.48], [1.625, 4.028, 24.828], [-1.464, 6.916, 24.977]]}, "structure_relaxed_in_r2scan": {"lattice_angstrom": [[3.038, 5.808, 0.0], [-6.077, 5.808, 0.0], [3.037, 2.462, 42.221]], "species": ["Te", "Ir", "Ir", "Te", "Te", "Te", "Te", "Te", "O", "O", "O", "O", "O", "O", "Ga", "Ga", "Ga", "Ga", "Ga", "Ga", "O", "O", "O", "O", "O", "O", "Ga", "Ga", "Ga", "Ga", "Ga", "Ga", "O", "O", "O", "O", "O", "O", "O", "O", "O", "O", "O", "O", "Ga", "Ga", "Ga", "Ga", "Ga", "Ga", "O", "O", "O", "O", "O", "O", "Ga", "Ga", "Ga", "Ga", "Ga", "Ga", "O", "O", "O", "O", "O", "O", "O", "O", "O", "O", "O", "O", "Ga", "Ga", "Ga", "Ga", "Ga", "Ga", "O", "O", "O", "O", "O", "O", "Ga", "Ga", "Ga", "Ga", "Ga", "Ga", "O", "O", "O", "O", "O", "O", "O", "O", "O", "O", "O", "O", "Ga", "Ga", "Ga", "Ga", "Ga", "Ga", "O", "O", "O", "O", "O", "O", "Ga", "Ga", "Ga", "Ga", "Ga", "Ga", "O", "O", "O", "O", "O", "O", "Te", "Te", "Ir", "Ir", "Te", "Te", "Te", "Te", "Te", "Te", "Ir", "Ir", "Te", "Te", "Te", "Te", "Ir", "Ir", "Te", "Te", "Te", "Te"], "cartesian_positions_angstrom": [[-0.653, 5.05, -17.278], [-3.965, 1.824, -17.073], [-1.069, -0.996, -17.034], [-3.576, 7.972, -16.795], [1.572, 5.286, -14.47], [-0.576, 7.275, -14.447], [-0.053, 3.079, -13.819], [-3.758, 7.385, -14.007], [-4.525, 7.482, -10.966], [-1.536, 1.68, -10.98], [-1.518, 7.497, -10.964], [-1.512, 10.014, -10.949], [1.553, 4.216, -10.928], [-1.545, 4.221, -10.941], [-3.023, 8.762, -10.69], [-3.039, 2.945, -10.697], [0.004, 2.959, -10.797], [-4.549, 5.848, -10.063], [1.526, 5.864, -10.06], [-1.521, 5.86, -10.062], [0.009, 0.065, -9.008], [-3.036, 5.87, -8.999], [0.002, 5.872, -9.011], [-3.028, 8.724, -8.802], [-3.041, 2.916, -8.806], [0.002, 2.917, -8.866], [-1.515, 8.758, -7.775], [1.507, 2.947, -7.818], [-1.502, 2.948, -7.818], [-3.038, 11.573, -7.054], [-3.035, 5.762, -7.052], [0.003, 5.763, -7.056], [-4.556, 4.568, -6.939], [1.518, 4.562, -6.961], [-1.512, 4.559, -6.956], [-1.516, 7.148, -6.857], [-4.561, 7.158, -6.865], [1.525, 7.156, -6.869], [-3.037, 5.971, -5.037], [-0.002, 0.164, -5.036], [0.004, 5.971, -5.037], [-3.038, 8.578, -4.931], [0.0, 2.77, -4.931], [0.0, 8.578, -4.931], [-1.519, 7.369, -4.864], [-4.557, 7.369, -4.864], [-1.519, 1.561, -4.864], [-3.038, 4.38, -4.054], [-3.038, 10.188, -4.054], [0.0, 4.38, -4.054], [-1.519, 4.423, -3.02], [-4.557, 4.423, -3.02], [1.519, 4.423, -3.02], [-1.519, 7.234, -2.931], [-4.557, 7.234, -2.931], [1.519, 7.234, -2.931], [0.0, 7.276, -1.897], [-3.038, 7.276, -1.897], [0.0, 1.469, -1.897], [-1.519, 4.288, -1.087], [-1.519, 10.096, -1.087], [1.519, 4.288, -1.087], [0.0, 3.079, -1.02], [-3.038, 3.079, -1.02], [-3.038, 8.886, -1.02], [0.0, 5.69, -0.913], [-3.038, 5.69, -0.913], [-3.038, 11.498, -0.913], [-1.519, 4.504, 0.913], [-4.557, 4.504, 0.913], [1.519, 4.504, 0.913], [-1.519, 7.116, 1.02], [-4.557, 7.116, 1.02], [1.519, 7.116, 1.02], [0.0, 5.907, 1.087], [-3.038, 5.907, 1.087], [0.0, 0.099, 1.087], [-1.519, 2.918, 1.897], [-1.519, 8.726, 1.897], [1.519, 2.918, 1.897], [0.0, 2.961, 2.931], [-3.038, 2.961, 2.931], [-3.038, 8.769, 2.931], [0.0, 5.772, 3.02], [-3.038, 5.772, 3.02], [-3.038, 11.58, 3.02], [1.519, 5.814, 4.054], [-1.519, 5.814, 4.054], [-4.557, 5.814, 4.054], [0.0, 2.826, 4.864], [0.0, 8.634, 4.864], [-3.038, 8.634, 4.864], [-4.557, 7.424, 4.931], [-1.519, 1.616, 4.931], [-1.519, 7.424, 4.931], [1.519, 4.223, 5.041], [-1.52, 4.223, 5.04], [-1.521, 10.031, 5.041], [-3.04, 3.042, 6.862], [-3.04, 8.847, 6.867], [-0.0, 3.038, 6.866], [-0.002, 5.623, 6.95], [-3.041, 5.627, 6.954], [-3.039, 11.433, 6.96], [-1.522, 4.427, 7.057], [1.517, 4.426, 7.057], [-4.559, 4.427, 7.058], [-0.004, 7.242, 7.782], [-3.045, 7.243, 7.798], [0.003, 1.435, 7.8], [-1.52, 7.273, 8.808], [1.512, 7.279, 8.804], [-4.558, 7.276, 8.827], [1.512, 4.32, 9.015], [-1.525, 4.323, 9.016], [-1.518, 10.126, 9.018], [-3.042, 10.137, 10.068], [-0.006, 4.338, 10.071], [-3.04, 4.333, 10.081], [-1.523, 7.248, 10.699], [1.508, 7.242, 10.692], [-4.554, 7.244, 10.73], [-0.012, 0.179, 10.92], [-0.007, 5.987, 10.947], [-3.033, 5.982, 10.956], [-0.014, 2.698, 10.971], [-3.035, 8.502, 10.967], [-0.002, 8.5, 10.975], [-5.4, 6.976, 14.072], [-0.368, 3.794, 14.149], [-4.547, 6.912, 16.552], [-1.462, 3.988, 16.609], [-1.948, 6.566, 16.591], [-4.165, 4.199, 16.74], [-1.23, 1.346, 16.874], [1.223, 3.732, 16.578], [-4.707, 6.784, 19.227], [-1.68, 3.92, 19.245], [-1.317, 9.932, 19.4], [1.748, 7.058, 19.454], [-0.948, 7.299, 19.672], [2.089, 4.384, 19.612], [1.474, 6.817, 22.123], [-1.544, 9.77, 22.056], [1.844, 4.191, 22.293], [-1.185, 7.12, 22.358], [-0.879, 4.468, 22.509], [-3.839, 7.315, 22.526], [1.725, 4.118, 24.866], [-1.376, 7.03, 25.004]]}}, {"contact_face": "(10-10)", "contact_strains_percent": [4.7, 2.4], "area_angstrom2": 70.6, "formula": "Ga64Ir9O96Te25", "electron_barrier_eV": 1.35, "hole_barrier_eV": 2.84, "interface_energy_J_per_m2": 1.07, "rough_electron_barriers_at_the_semiconductors_upper_and_lower_faces_from_the_field_in_its_middle_eV": [1.5, 1.2], "k_mesh": [6, 2, 1], "largest_force_eV_per_angstrom": 0.159, "relaxation_settled": true, "thickest_mixed_layer_angstrom": 0.0, "contact_atoms": 34, "contact_atoms_over_3.6_angstrom_from_the_semiconductors": 31, "structure_from_the_learned_potential": {"lattice_angstrom": [[0.0, 5.808, 0.0], [-12.153, 0.0, 0.0], [-5.872, 0.18, 40.49]], "species": ["Ir", "Ir", "Ir", "Te", "Te", "Te", "Te", "Te", "Te", "Te", "O", "O", "O", "O", "O", "O", "O", "O", "Ga", "Ga", "Ga", "Ga", "Ga", "Ga", "Ga", "Ga", "O", "O", "O", "O", "O", "O", "O", "O", "Ga", "Ga", "Ga", "Ga", "Ga", "Ga", "Ga", "Ga", "O", "O", "O", "O", "O", "O", "O", "O", "O", "O", "O", "O", "O", "O", "O", "O", "Ga", "Ga", "Ga", "Ga", "Ga", "Ga", "Ga", "Ga", "O", "O", "O", "O", "O", "O", "O", "O", "Ga", "Ga", "Ga", "Ga", "Ga", "Ga", "Ga", "Ga", "O", "O", "O", "O", "O", "O", "O", "O", "O", "O", "O", "O", "O", "O", "O", "O", "Ga", "Ga", "Ga", "Ga", "Ga", "Ga", "Ga", "Ga", "O", "O", "O", "O", "O", "O", "O", "O", "Ga", "Ga", "Ga", "Ga", "Ga", "Ga", "Ga", "Ga", "O", "O", "O", "O", "O", "O", "O", "O", "O", "O", "O", "O", "O", "O", "O", "O", "Ga", "Ga", "Ga", "Ga", "Ga", "Ga", "Ga", "Ga", "O", "O", "O", "O", "O", "O", "O", "O", "Ga", "Ga", "Ga", "Ga", "Ga", "Ga", "Ga", "Ga", "O", "O", "O", "O", "O", "O", "O", "O", "Te", "Te", "Te", "Te", "Te", "Te", "Ir", "Ir", "Ir", "Te", "Te", "Te", "Te", "Te", "Te", "Ir", "Ir", "Ir", "Te", "Te", "Te", "Te", "Te", "Te"], "cartesian_positions_angstrom": [[-1.776, 2.493, -17.171], [-5.809, 2.543, -17.168], [-9.808, 2.539, -17.13], [-7.817, 4.141, -16.397], [-3.797, 4.028, -16.292], [-11.884, 3.946, -16.235], [-9.411, 1.371, -14.763], [-2.49, 1.87, -14.647], [-6.634, 2.198, -14.589], [-12.072, 2.43, -13.731], [-4.561, 1.689, -11.004], [-7.591, 1.686, -11.006], [-1.536, 1.684, -10.99], [-10.616, 1.685, -10.985], [-7.593, 4.202, -10.97], [-4.561, 4.206, -10.969], [-1.538, 4.21, -10.957], [-10.618, 4.209, -10.957], [-0.004, 2.966, -10.732], [-6.076, 2.947, -10.71], [-3.051, 2.949, -10.699], [-9.105, 2.946, -10.698], [-4.559, 0.051, -10.09], [-7.592, 0.048, -10.089], [-1.526, 0.05, -10.075], [-10.626, 0.049, -10.074], [0.001, 0.064, -9.034], [-6.076, 0.064, -9.033], [-3.047, 0.065, -9.027], [-9.105, 0.064, -9.027], [-12.153, 2.913, -8.833], [-6.077, 2.912, -8.82], [-3.042, 2.914, -8.814], [-9.11, 2.913, -8.814], [-1.515, 2.949, -7.798], [-10.637, 2.949, -7.798], [-4.56, 2.95, -7.788], [-7.592, 2.95, -7.786], [-0.0, 5.767, -7.064], [-6.076, 5.768, -7.063], [-3.039, 5.767, -7.063], [-9.114, 5.766, -7.062], [-1.518, 4.568, -6.965], [-10.634, 4.568, -6.965], [-4.558, 4.569, -6.957], [-7.594, 4.569, -6.956], [-10.636, 1.347, -6.874], [-1.516, 1.347, -6.873], [-4.559, 1.346, -6.87], [-7.594, 1.346, -6.869], [-3.036, 0.159, -5.05], [0.001, 0.159, -5.051], [-9.116, 0.159, -5.049], [-6.076, 0.16, -5.047], [-3.038, 2.77, -4.931], [0.0, 2.77, -4.931], [-9.115, 2.77, -4.931], [-6.076, 2.77, -4.931], [-1.519, 1.561, -4.864], [-10.634, 1.561, -4.864], [-7.596, 1.561, -4.864], [-4.557, 1.561, -4.864], [-3.038, 4.38, -4.054], [0.0, 4.38, -4.054], [-9.115, 4.38, -4.054], [-6.076, 4.38, -4.054], [-1.519, 4.423, -3.02], [-10.634, 4.423, -3.02], [-7.596, 4.423, -3.02], [-4.557, 4.423, -3.02], [-1.519, 1.426, -2.931], [-10.634, 1.426, -2.931], [-7.596, 1.426, -2.931], [-4.557, 1.426, -2.931], [0.0, 1.469, -1.897], [-9.115, 1.469, -1.897], [-6.076, 1.469, -1.897], [-3.038, 1.469, -1.897], [-1.519, 4.288, -1.087], [-10.634, 4.288, -1.087], [-7.596, 4.288, -1.087], [-4.557, 4.288, -1.087], [0.0, 3.079, -1.02], [-9.115, 3.079, -1.02], [-6.076, 3.079, -1.02], [-3.038, 3.079, -1.02], [0.0, 5.69, -0.913], [-9.115, 5.69, -0.913], [-6.076, 5.69, -0.913], [-3.038, 5.69, -0.913], [-1.519, 4.504, 0.913], [-10.634, 4.504, 0.913], [-7.596, 4.504, 0.913], [-4.557, 4.504, 0.913], [-1.519, 1.308, 1.02], [-10.634, 1.308, 1.02], [-7.596, 1.308, 1.02], [-4.557, 1.308, 1.02], [0.0, 0.099, 1.087], [-9.115, 0.099, 1.087], [-6.076, 0.099, 1.087], [-3.038, 0.099, 1.087], [-1.519, 2.918, 1.897], [-10.634, 2.918, 1.897], [-7.596, 2.918, 1.897], [-4.557, 2.918, 1.897], [0.0, 2.961, 2.931], [-9.115, 2.961, 2.931], [-6.076, 2.961, 2.931], [-3.038, 2.961, 2.931], [0.0, 5.772, 3.02], [-9.115, 5.772, 3.02], [-6.076, 5.772, 3.02], [-3.038, 5.772, 3.02], [-10.634, 0.006, 4.054], [-7.596, 0.006, 4.054], [-4.557, 0.006, 4.054], [-1.519, 0.006, 4.054], [0.0, 2.826, 4.864], [-9.115, 2.826, 4.864], [-6.076, 2.826, 4.864], [-3.038, 2.826, 4.864], [-10.634, 1.616, 4.931], [-7.596, 1.616, 4.931], [-4.557, 1.616, 4.931], [-1.519, 1.616, 4.931], [-10.632, 4.227, 5.049], [-7.596, 4.228, 5.051], [-4.559, 4.227, 5.05], [-1.519, 4.227, 5.049], [-3.04, 3.043, 6.868], [-12.149, 3.042, 6.868], [-9.114, 3.039, 6.872], [-6.076, 3.04, 6.872], [-3.041, 5.627, 6.956], [-12.151, 5.628, 6.956], [-9.114, 5.631, 6.964], [-6.078, 5.63, 6.964], [-1.52, 4.431, 7.06], [-4.561, 4.43, 7.063], [-10.632, 4.43, 7.063], [-7.597, 4.43, 7.064], [-3.041, 1.439, 7.788], [-12.144, 1.439, 7.789], [-6.075, 1.44, 7.803], [-9.113, 1.44, 7.805], [-1.517, 1.471, 8.804], [-4.552, 1.472, 8.825], [-10.634, 1.472, 8.829], [-7.593, 1.472, 8.83], [-1.52, 4.319, 9.02], [-4.557, 4.324, 9.028], [-10.636, 4.324, 9.029], [-7.596, 4.322, 9.028], [-0.004, 4.336, 10.078], [-3.035, 4.336, 10.078], [-6.077, 4.339, 10.08], [-9.115, 4.339, 10.081], [-1.518, 1.44, 10.69], [-4.549, 1.432, 10.724], [-10.642, 1.431, 10.73], [-7.596, 1.443, 10.727], [-3.025, 0.178, 10.956], [-0.011, 0.177, 10.957], [-6.075, 0.18, 10.962], [-9.111, 0.179, 10.963], [-3.029, 2.7, 10.987], [-6.073, 2.704, 10.994], [-0.013, 2.7, 10.988], [-9.119, 2.704, 10.995], [-4.596, 1.75, 13.966], [-10.589, 1.778, 13.964], [-7.552, 2.456, 14.233], [-9.601, 5.508, 15.615], [-5.581, 5.48, 15.64], [-1.523, 5.579, 15.645], [-7.589, 1.174, 16.525], [-3.559, 1.255, 16.459], [-11.635, 1.26, 16.449], [-1.522, 2.819, 17.205], [-5.586, 2.746, 17.428], [-9.599, 2.748, 17.409], [-3.516, 6.318, 19.009], [-7.593, 6.225, 19.095], [-11.686, 6.323, 18.987], [-5.561, 1.948, 19.947], [-9.636, 1.94, 19.921], [-1.524, 2.084, 19.841], [-3.584, 3.532, 20.798], [-7.594, 3.434, 20.795], [-11.62, 3.521, 20.776], [-5.579, 6.961, 22.512], [-9.694, 6.958, 22.467], [-1.529, 7.046, 22.345]]}, "structure_relaxed_in_r2scan": {"lattice_angstrom": [[0.0, 5.808, 0.0], [-12.153, 0.0, 0.0], [-5.81, -0.594, 40.462]], "species": ["Ir", "Ir", "Ir", "Te", "Te", "Te", "Te", "Te", "Te", "Te", "O", "O", "O", "O", "O", "O", "O", "O", "Ga", "Ga", "Ga", "Ga", "Ga", "Ga", "Ga", "Ga", "O", "O", "O", "O", "O", "O", "O", "O", "Ga", "Ga", "Ga", "Ga", "Ga", "Ga", "Ga", "Ga", "O", "O", "O", "O", "O", "O", "O", "O", "O", "O", "O", "O", "O", "O", "O", "O", "Ga", "Ga", "Ga", "Ga", "Ga", "Ga", "Ga", "Ga", "O", "O", "O", "O", "O", "O", "O", "O", "Ga", "Ga", "Ga", "Ga", "Ga", "Ga", "Ga", "Ga", "O", "O", "O", "O", "O", "O", "O", "O", "O", "O", "O", "O", "O", "O", "O", "O", "Ga", "Ga", "Ga", "Ga", "Ga", "Ga", "Ga", "Ga", "O", "O", "O", "O", "O", "O", "O", "O", "Ga", "Ga", "Ga", "Ga", "Ga", "Ga", "Ga", "Ga", "O", "O", "O", "O", "O", "O", "O", "O", "O", "O", "O", "O", "O", "O", "O", "O", "Ga", "Ga", "Ga", "Ga", "Ga", "Ga", "Ga", "Ga", "O", "O", "O", "O", "O", "O", "O", "O", "Ga", "Ga", "Ga", "Ga", "Ga", "Ga", "Ga", "Ga", "O", "O", "O", "O", "O", "O", "O", "O", "Te", "Te", "Te", "Te", "Te", "Te", "Ir", "Ir", "Ir", "Te", "Te", "Te", "Te", "Te", "Te", "Ir", "Ir", "Ir", "Te", "Te", "Te", "Te", "Te", "Te"], "cartesian_positions_angstrom": [[-1.805, 2.498, -17.142], [-5.846, 2.558, -17.194], [-9.837, 2.525, -17.106], [-7.86, 4.08, -16.287], [-3.845, 3.968, -16.165], [-11.902, 3.842, -16.13], [-9.486, 1.238, -14.832], [-2.558, 1.86, -14.672], [-6.677, 2.084, -14.665], [-12.066, 2.326, -13.697], [-4.56, 1.685, -10.979], [-7.588, 1.682, -10.98], [-1.542, 1.677, -10.965], [-10.603, 1.676, -10.954], [-7.588, 4.199, -10.955], [-4.56, 4.201, -10.956], [-1.538, 4.206, -10.946], [-10.607, 4.205, -10.941], [0.002, 2.96, -10.76], [-6.073, 2.941, -10.71], [-3.046, 2.943, -10.702], [-9.101, 2.94, -10.697], [-4.557, 0.045, -10.083], [-7.59, 0.042, -10.081], [-1.525, 0.042, -10.068], [-10.621, 0.04, -10.062], [0.002, 0.056, -9.02], [-6.073, 0.056, -9.019], [-3.046, 0.057, -9.012], [-9.099, 0.055, -9.008], [-12.151, 2.916, -8.847], [-6.075, 2.916, -8.814], [-3.042, 2.916, -8.812], [-9.105, 2.915, -8.808], [-1.51, 2.948, -7.812], [-10.64, 2.948, -7.811], [-4.557, 2.951, -7.789], [-7.59, 2.95, -7.785], [0.002, 5.766, -7.061], [-6.074, 5.767, -7.058], [-3.036, 5.764, -7.059], [-9.113, 5.763, -7.057], [-1.516, 4.564, -6.962], [-10.634, 4.564, -6.961], [-4.557, 4.567, -6.946], [-7.59, 4.567, -6.944], [-10.635, 1.346, -6.871], [-1.515, 1.346, -6.871], [-4.558, 1.344, -6.864], [-7.592, 1.343, -6.862], [-3.034, 0.163, -5.04], [0.0, 0.163, -5.04], [-9.118, 0.163, -5.04], [-6.075, 0.165, -5.036], [-3.038, 2.77, -4.931], [0.0, 2.77, -4.931], [-9.115, 2.77, -4.931], [-6.076, 2.77, -4.931], [-1.519, 1.561, -4.864], [-10.634, 1.561, -4.864], [-7.596, 1.561, -4.864], [-4.557, 1.561, -4.864], [-3.038, 4.38, -4.054], [0.0, 4.38, -4.054], [-9.115, 4.38, -4.054], [-6.076, 4.38, -4.054], [-1.519, 4.423, -3.02], [-10.634, 4.423, -3.02], [-7.596, 4.423, -3.02], [-4.557, 4.423, -3.02], [-1.519, 1.426, -2.931], [-10.634, 1.426, -2.931], [-7.596, 1.426, -2.931], [-4.557, 1.426, -2.931], [0.0, 1.469, -1.897], [-9.115, 1.469, -1.897], [-6.076, 1.469, -1.897], [-3.038, 1.469, -1.897], [-1.519, 4.288, -1.087], [-10.634, 4.288, -1.087], [-7.596, 4.288, -1.087], [-4.557, 4.288, -1.087], [0.0, 3.079, -1.02], [-9.115, 3.079, -1.02], [-6.076, 3.079, -1.02], [-3.038, 3.079, -1.02], [0.0, 5.69, -0.913], [-9.115, 5.69, -0.913], [-6.076, 5.69, -0.913], [-3.038, 5.69, -0.913], [-1.519, 4.504, 0.913], [-10.634, 4.504, 0.913], [-7.596, 4.504, 0.913], [-4.557, 4.504, 0.913], [-1.519, 1.308, 1.02], [-10.634, 1.308, 1.02], [-7.596, 1.308, 1.02], [-4.557, 1.308, 1.02], [0.0, 0.099, 1.087], [-9.115, 0.099, 1.087], [-6.076, 0.099, 1.087], [-3.038, 0.099, 1.087], [-1.519, 2.918, 1.897], [-10.634, 2.918, 1.897], [-7.596, 2.918, 1.897], [-4.557, 2.918, 1.897], [0.0, 2.961, 2.931], [-9.115, 2.961, 2.931], [-6.076, 2.961, 2.931], [-3.038, 2.961, 2.931], [0.0, 5.772, 3.02], [-9.115, 5.772, 3.02], [-6.076, 5.772, 3.02], [-3.038, 5.772, 3.02], [-10.634, 0.006, 4.054], [-7.596, 0.006, 4.054], [-4.557, 0.006, 4.054], [-1.519, 0.006, 4.054], [0.0, 2.826, 4.864], [-9.115, 2.826, 4.864], [-6.076, 2.826, 4.864], [-3.038, 2.826, 4.864], [-10.634, 1.616, 4.931], [-7.596, 1.616, 4.931], [-4.557, 1.616, 4.931], [-1.519, 1.616, 4.931], [-10.632, 4.223, 5.035], [-7.596, 4.224, 5.037], [-4.56, 4.223, 5.034], [-1.519, 4.223, 5.035], [-3.042, 3.045, 6.862], [-12.15, 3.045, 6.862], [-9.116, 3.044, 6.866], [-6.076, 3.044, 6.866], [-3.041, 5.632, 6.942], [-12.15, 5.633, 6.943], [-9.116, 5.635, 6.95], [-6.076, 5.635, 6.95], [-1.519, 4.435, 7.055], [-4.559, 4.432, 7.058], [-10.633, 4.432, 7.059], [-7.597, 4.435, 7.059], [-3.045, 1.439, 7.794], [-12.146, 1.439, 7.796], [-6.075, 1.441, 7.806], [-9.119, 1.441, 7.807], [-1.52, 1.474, 8.801], [-4.556, 1.475, 8.827], [-10.636, 1.474, 8.831], [-7.596, 1.477, 8.82], [-1.52, 4.339, 9.003], [-4.558, 4.342, 9.013], [-10.635, 4.341, 9.014], [-7.598, 4.342, 9.012], [-0.005, 4.353, 10.069], [-3.035, 4.354, 10.068], [-6.078, 4.361, 10.071], [-9.116, 4.359, 10.073], [-1.519, 1.454, 10.692], [-4.553, 1.452, 10.735], [-10.642, 1.448, 10.742], [-7.598, 1.461, 10.718], [-3.029, 0.193, 10.943], [-0.013, 0.191, 10.945], [-6.082, 0.199, 10.951], [-9.111, 0.195, 10.958], [-3.026, 2.716, 10.959], [-6.078, 2.721, 10.96], [-0.015, 2.716, 10.961], [-9.116, 2.719, 10.961], [-4.58, 2.029, 13.976], [-10.649, 2.082, 13.991], [-7.528, 2.811, 14.258], [-9.604, 5.851, 15.577], [-5.612, 5.824, 15.615], [-1.544, 5.912, 15.59], [-7.611, 1.489, 16.514], [-3.562, 1.542, 16.479], [-11.674, 1.538, 16.465], [-1.537, 3.056, 17.322], [-5.597, 2.931, 17.581], [-9.623, 2.941, 17.568], [-3.528, 6.212, 18.848], [-7.596, 6.123, 18.914], [-11.659, 6.197, 18.822], [-5.567, 1.736, 19.944], [-9.65, 1.73, 19.928], [-1.51, 1.842, 19.837], [-3.565, 3.166, 20.963], [-7.595, 3.098, 20.984], [-11.623, 3.189, 20.938], [-5.57, 6.302, 22.326], [-9.657, 6.292, 22.287], [-1.497, 6.392, 22.162]]}}, {"contact_face": "(10-10)", "contact_strains_percent": [4.7, 2.4], "area_angstrom2": 70.6, "formula": "Ga64Ir9O96Te24", "electron_barrier_eV": 1.56, "hole_barrier_eV": 2.62, "interface_energy_J_per_m2": 1.09, "k_mesh": [6, 2, 1], "largest_force_eV_per_angstrom": 0.082, "relaxation_settled": true, "thickest_mixed_layer_angstrom": 0.0, "contact_atoms": 33, "contact_atoms_over_3.6_angstrom_from_the_semiconductors": 28, "structure_from_the_learned_potential": {"lattice_angstrom": [[0.0, 5.808, 0.0], [-12.153, 0.0, 0.0], [-1.48, -2.916, 39.782]], "species": ["Ir", "Ir", "Ir", "Te", "Te", "Te", "Te", "Te", "Te", "O", "O", "O", "O", "O", "O", "O", "O", "Ga", "Ga", "Ga", "Ga", "Ga", "Ga", "Ga", "Ga", "O", "O", "O", "O", "O", "O", "O", "O", "Ga", "Ga", "Ga", "Ga", "Ga", "Ga", "Ga", "Ga", "O", "O", "O", "O", "O", "O", "O", "O", "O", "O", "O", "O", "O", "O", "O", "O", "Ga", "Ga", "Ga", "Ga", "Ga", "Ga", "Ga", "Ga", "O", "O", "O", "O", "O", "O", "O", "O", "Ga", "Ga", "Ga", "Ga", "Ga", "Ga", "Ga", "Ga", "O", "O", "O", "O", "O", "O", "O", "O", "O", "O", "O", "O", "O", "O", "O", "O", "Ga", "Ga", "Ga", "Ga", "Ga", "Ga", "Ga", "Ga", "O", "O", "O", "O", "O", "O", "O", "O", "Ga", "Ga", "Ga", "Ga", "Ga", "Ga", "Ga", "Ga", "O", "O", "O", "O", "O", "O", "O", "O", "O", "O", "O", "O", "O", "O", "O", "O", "Ga", "Ga", "Ga", "Ga", "Ga", "Ga", "Ga", "Ga", "O", "O", "O", "O", "O", "O", "O", "O", "Ga", "Ga", "Ga", "Ga", "Ga", "Ga", "Ga", "Ga", "O", "O", "O", "O", "O", "O", "O", "O", "Te", "Te", "Te", "Te", "Te", "Te", "Ir", "Ir", "Ir", "Te", "Te", "Te", "Te", "Te", "Te", "Ir", "Ir", "Ir", "Te", "Te", "Te", "Te", "Te", "Te"], "cartesian_positions_angstrom": [[-4.059, 2.856, -16.457], [-8.124, 2.856, -16.469], [-0.007, 2.779, -16.487], [-6.094, 1.379, -15.657], [-10.143, 1.285, -15.622], [-2.027, 1.316, -15.59], [-12.102, 4.037, -14.189], [-3.026, 3.398, -13.95], [-9.133, 3.365, -13.951], [-1.518, 1.684, -10.988], [-10.632, 1.686, -10.986], [-7.583, 1.684, -10.977], [-4.571, 1.684, -10.975], [-1.523, 4.209, -10.969], [-10.629, 4.209, -10.969], [-4.57, 4.206, -10.959], [-7.585, 4.206, -10.961], [-0.001, 2.941, -10.73], [-3.048, 2.93, -10.732], [-9.106, 2.931, -10.724], [-6.077, 2.941, -10.687], [-1.519, 0.048, -10.079], [-10.632, 0.048, -10.079], [-4.56, 0.045, -10.074], [-7.591, 0.045, -10.074], [0.001, 0.06, -9.027], [-3.038, 0.062, -9.027], [-9.113, 0.062, -9.026], [-6.076, 0.06, -9.016], [0.0, 2.915, -8.831], [-3.04, 2.915, -8.829], [-9.112, 2.916, -8.824], [-6.076, 2.915, -8.801], [-1.519, 2.948, -7.805], [-10.635, 2.948, -7.803], [-4.549, 2.949, -7.789], [-7.602, 2.949, -7.786], [-0.001, 5.764, -7.065], [-3.035, 5.765, -7.064], [-9.118, 5.765, -7.063], [-6.076, 5.763, -7.059], [-10.635, 4.564, -6.959], [-1.518, 4.563, -6.96], [-4.554, 4.566, -6.951], [-7.598, 4.567, -6.95], [-10.635, 1.347, -6.871], [-1.519, 1.348, -6.872], [-4.554, 1.344, -6.867], [-7.598, 1.344, -6.866], [-3.035, 0.16, -5.047], [0.0, 0.158, -5.05], [-9.117, 0.159, -5.046], [-6.076, 0.159, -5.047], [-3.038, 2.77, -4.931], [0.0, 2.77, -4.931], [-9.115, 2.77, -4.931], [-6.076, 2.77, -4.931], [-1.519, 1.561, -4.864], [-10.634, 1.561, -4.864], [-7.596, 1.561, -4.864], [-4.557, 1.561, -4.864], [-3.038, 4.38, -4.054], [0.0, 4.38, -4.054], [-9.115, 4.38, -4.054], [-6.076, 4.38, -4.054], [-1.519, 4.423, -3.02], [-10.634, 4.423, -3.02], [-7.596, 4.423, -3.02], [-4.557, 4.423, -3.02], [-1.519, 1.426, -2.931], [-10.634, 1.426, -2.931], [-7.596, 1.426, -2.931], [-4.557, 1.426, -2.931], [0.0, 1.469, -1.897], [-9.115, 1.469, -1.897], [-6.076, 1.469, -1.897], [-3.038, 1.469, -1.897], [-1.519, 4.288, -1.087], [-10.634, 4.288, -1.087], [-7.596, 4.288, -1.087], [-4.557, 4.288, -1.087], [0.0, 3.079, -1.02], [-9.115, 3.079, -1.02], [-6.076, 3.079, -1.02], [-3.038, 3.079, -1.02], [0.0, 5.69, -0.913], [-9.115, 5.69, -0.913], [-6.076, 5.69, -0.913], [-3.038, 5.69, -0.913], [-1.519, 4.504, 0.913], [-10.634, 4.504, 0.913], [-7.596, 4.504, 0.913], [-4.557, 4.504, 0.913], [-1.519, 1.308, 1.02], [-10.634, 1.308, 1.02], [-7.596, 1.308, 1.02], [-4.557, 1.308, 1.02], [0.0, 0.099, 1.087], [-9.115, 0.099, 1.087], [-6.076, 0.099, 1.087], [-3.038, 0.099, 1.087], [-1.519, 2.918, 1.897], [-10.634, 2.918, 1.897], [-7.596, 2.918, 1.897], [-4.557, 2.918, 1.897], [0.0, 2.961, 2.931], [-9.115, 2.961, 2.931], [-6.076, 2.961, 2.931], [-3.038, 2.961, 2.931], [0.0, 5.772, 3.02], [-9.115, 5.772, 3.02], [-6.076, 5.772, 3.02], [-3.038, 5.772, 3.02], [-10.634, 0.006, 4.054], [-7.596, 0.006, 4.054], [-4.557, 0.006, 4.054], [-1.519, 0.006, 4.054], [0.0, 2.826, 4.864], [-9.115, 2.826, 4.864], [-6.076, 2.826, 4.864], [-3.038, 2.826, 4.864], [-10.634, 1.616, 4.931], [-7.596, 1.616, 4.931], [-4.557, 1.616, 4.931], [-1.519, 1.616, 4.931], [-10.637, 4.227, 5.048], [-7.596, 4.228, 5.049], [-4.555, 4.227, 5.047], [-1.518, 4.228, 5.05], [-6.073, 3.043, 6.866], [-9.118, 3.042, 6.868], [-3.037, 3.039, 6.872], [0.0, 3.039, 6.874], [-6.075, 5.627, 6.953], [-9.12, 5.629, 6.956], [-3.037, 5.63, 6.964], [-0.002, 5.632, 6.965], [-7.598, 4.432, 7.058], [-4.556, 4.43, 7.061], [-10.639, 4.43, 7.063], [-1.519, 4.43, 7.064], [-6.07, 1.439, 7.785], [-9.122, 1.44, 7.793], [-3.033, 1.439, 7.804], [-12.15, 1.44, 7.809], [-7.593, 1.47, 8.803], [-4.558, 1.469, 8.821], [-10.63, 1.471, 8.834], [-1.517, 1.47, 8.835], [-7.596, 4.325, 9.016], [-4.56, 4.324, 9.025], [-10.635, 4.325, 9.027], [-1.519, 4.326, 9.028], [-6.081, 4.342, 10.074], [-9.112, 4.342, 10.074], [-3.04, 4.338, 10.077], [-12.153, 4.341, 10.082], [-7.598, 1.447, 10.689], [-4.565, 1.456, 10.718], [-10.625, 1.459, 10.74], [-1.518, 1.446, 10.736], [-6.086, 0.182, 10.958], [-9.101, 0.179, 10.962], [-3.044, 0.175, 10.971], [-12.148, 0.179, 10.971], [-6.089, 2.702, 10.977], [-9.101, 2.706, 10.978], [-3.041, 2.702, 10.986], [-12.155, 2.705, 10.993], [-4.577, 1.042, 13.938], [-10.59, 0.961, 13.962], [-1.718, 0.375, 14.157], [-11.651, 3.04, 15.534], [-3.546, 3.132, 15.63], [-7.586, 3.037, 15.675], [-1.532, 1.607, 16.46], [-5.546, 1.537, 16.463], [-9.61, 1.536, 16.459], [-11.665, 0.012, 17.321], [-7.582, -0.005, 17.255], [-3.528, 0.022, 17.358], [-9.603, 2.246, 19.012], [-5.565, 2.259, 19.026], [-1.499, 2.276, 19.06], [-7.579, 0.736, 19.889], [-3.534, 0.737, 19.893], [-11.626, 0.736, 19.871], [-9.597, -0.772, 20.75], [-5.56, -0.767, 20.77], [-1.503, -0.798, 20.7], [-7.572, 1.49, 22.525], [-3.499, 1.463, 22.435], [-11.636, 1.46, 22.414]]}, "structure_relaxed_in_r2scan": {"lattice_angstrom": [[0.0, 5.808, 0.0], [-12.153, 0.0, 0.0], [-1.526, -1.737, 39.765]], "species": ["Ir", "Ir", "Ir", "Te", "Te", "Te", "Te", "Te", "Te", "O", "O", "O", "O", "O", "O", "O", "O", "Ga", "Ga", "Ga", "Ga", "Ga", "Ga", "Ga", "Ga", "O", "O", "O", "O", "O", "O", "O", "O", "Ga", "Ga", "Ga", "Ga", "Ga", "Ga", "Ga", "Ga", "O", "O", "O", "O", "O", "O", "O", "O", "O", "O", "O", "O", "O", "O", "O", "O", "Ga", "Ga", "Ga", "Ga", "Ga", "Ga", "Ga", "Ga", "O", "O", "O", "O", "O", "O", "O", "O", "Ga", "Ga", "Ga", "Ga", "Ga", "Ga", "Ga", "Ga", "O", "O", "O", "O", "O", "O", "O", "O", "O", "O", "O", "O", "O", "O", "O", "O", "Ga", "Ga", "Ga", "Ga", "Ga", "Ga", "Ga", "Ga", "O", "O", "O", "O", "O", "O", "O", "O", "Ga", "Ga", "Ga", "Ga", "Ga", "Ga", "Ga", "Ga", "O", "O", "O", "O", "O", "O", "O", "O", "O", "O", "O", "O", "O", "O", "O", "O", "Ga", "Ga", "Ga", "Ga", "Ga", "Ga", "Ga", "Ga", "O", "O", "O", "O", "O", "O", "O", "O", "Ga", "Ga", "Ga", "Ga", "Ga", "Ga", "Ga", "Ga", "O", "O", "O", "O", "O", "O", "O", "O", "Te", "Te", "Te", "Te", "Te", "Te", "Ir", "Ir", "Ir", "Te", "Te", "Te", "Te", "Te", "Te", "Ir", "Ir", "Ir", "Te", "Te", "Te", "Te", "Te", "Te"], "cartesian_positions_angstrom": [[-4.051, 2.683, -16.428], [-8.078, 2.676, -16.437], [0.007, 2.638, -16.396], [-6.064, 1.218, -15.609], [-10.134, 1.231, -15.454], [-2.003, 1.211, -15.469], [-12.182, 4.014, -14.184], [-3.034, 3.329, -13.957], [-9.078, 3.348, -13.972], [-1.514, 1.684, -10.973], [-10.637, 1.681, -10.976], [-7.582, 1.68, -10.961], [-4.571, 1.681, -10.961], [-1.52, 4.21, -10.945], [-10.63, 4.21, -10.945], [-4.57, 4.204, -10.94], [-7.584, 4.205, -10.941], [0.002, 2.942, -10.728], [-3.044, 2.932, -10.735], [-9.109, 2.931, -10.738], [-6.078, 2.938, -10.689], [-1.518, 0.05, -10.071], [-10.633, 0.049, -10.072], [-4.562, 0.044, -10.067], [-7.591, 0.044, -10.067], [0.0, 0.061, -9.012], [-3.039, 0.061, -9.013], [-9.114, 0.06, -9.013], [-6.076, 0.057, -9.001], [0.0, 2.919, -8.827], [-3.04, 2.918, -8.829], [-9.112, 2.918, -8.83], [-6.076, 2.918, -8.8], [-1.52, 2.951, -7.809], [-10.633, 2.95, -7.81], [-4.55, 2.95, -7.794], [-7.603, 2.95, -7.794], [0.0, 5.765, -7.059], [-3.036, 5.767, -7.058], [-9.117, 5.767, -7.058], [-6.077, 5.763, -7.054], [-10.634, 4.565, -6.956], [-1.519, 4.566, -6.957], [-4.554, 4.567, -6.947], [-7.6, 4.566, -6.947], [-10.634, 1.348, -6.868], [-1.519, 1.348, -6.868], [-4.555, 1.345, -6.862], [-7.598, 1.345, -6.862], [-3.036, 0.165, -5.034], [-0.0, 0.164, -5.037], [-9.117, 0.165, -5.034], [-6.076, 0.164, -5.035], [-3.038, 2.77, -4.931], [0.0, 2.77, -4.931], [-9.115, 2.77, -4.931], [-6.076, 2.77, -4.931], [-1.519, 1.561, -4.864], [-10.634, 1.561, -4.864], [-7.596, 1.561, -4.864], [-4.557, 1.561, -4.864], [-3.038, 4.38, -4.054], [0.0, 4.38, -4.054], [-9.115, 4.38, -4.054], [-6.076, 4.38, -4.054], [-1.519, 4.423, -3.02], [-10.634, 4.423, -3.02], [-7.596, 4.423, -3.02], [-4.557, 4.423, -3.02], [-1.519, 1.426, -2.931], [-10.634, 1.426, -2.931], [-7.596, 1.426, -2.931], [-4.557, 1.426, -2.931], [0.0, 1.469, -1.897], [-9.115, 1.469, -1.897], [-6.076, 1.469, -1.897], [-3.038, 1.469, -1.897], [-1.519, 4.288, -1.087], [-10.634, 4.288, -1.087], [-7.596, 4.288, -1.087], [-4.557, 4.288, -1.087], [0.0, 3.079, -1.02], [-9.115, 3.079, -1.02], [-6.076, 3.079, -1.02], [-3.038, 3.079, -1.02], [0.0, 5.69, -0.913], [-9.115, 5.69, -0.913], [-6.076, 5.69, -0.913], [-3.038, 5.69, -0.913], [-1.519, 4.504, 0.913], [-10.634, 4.504, 0.913], [-7.596, 4.504, 0.913], [-4.557, 4.504, 0.913], [-1.519, 1.308, 1.02], [-10.634, 1.308, 1.02], [-7.596, 1.308, 1.02], [-4.557, 1.308, 1.02], [0.0, 0.099, 1.087], [-9.115, 0.099, 1.087], [-6.076, 0.099, 1.087], [-3.038, 0.099, 1.087], [-1.519, 2.918, 1.897], [-10.634, 2.918, 1.897], [-7.596, 2.918, 1.897], [-4.557, 2.918, 1.897], [0.0, 2.961, 2.931], [-9.115, 2.961, 2.931], [-6.076, 2.961, 2.931], [-3.038, 2.961, 2.931], [0.0, 5.772, 3.02], [-9.115, 5.772, 3.02], [-6.076, 5.772, 3.02], [-3.038, 5.772, 3.02], [-10.634, 0.006, 4.054], [-7.596, 0.006, 4.054], [-4.557, 0.006, 4.054], [-1.519, 0.006, 4.054], [0.0, 2.826, 4.864], [-9.115, 2.826, 4.864], [-6.076, 2.826, 4.864], [-3.038, 2.826, 4.864], [-10.634, 1.616, 4.931], [-7.596, 1.616, 4.931], [-4.557, 1.616, 4.931], [-1.519, 1.616, 4.931], [-10.635, 4.222, 5.037], [-7.596, 4.222, 5.037], [-4.555, 4.222, 5.036], [-1.518, 4.222, 5.038], [-6.074, 3.039, 6.863], [-9.117, 3.038, 6.864], [-3.038, 3.036, 6.868], [0.0, 3.036, 6.869], [-6.073, 5.624, 6.951], [-9.118, 5.624, 6.953], [-3.038, 5.625, 6.958], [0.001, 5.625, 6.96], [-7.596, 4.428, 7.057], [-4.555, 4.424, 7.06], [-10.635, 4.424, 7.061], [-1.519, 4.425, 7.061], [-6.07, 1.433, 7.795], [-9.122, 1.433, 7.798], [-3.039, 1.432, 7.807], [-12.15, 1.433, 7.809], [-7.595, 1.463, 8.804], [-4.558, 1.463, 8.829], [-10.632, 1.463, 8.832], [-1.519, 1.463, 8.825], [-7.594, 4.317, 9.006], [-4.558, 4.316, 9.015], [-10.633, 4.315, 9.017], [-1.519, 4.315, 9.015], [-6.08, 4.329, 10.072], [-9.11, 4.329, 10.07], [-3.039, 4.324, 10.073], [-12.154, 4.323, 10.075], [-7.593, 1.435, 10.694], [-4.563, 1.44, 10.735], [-10.627, 1.44, 10.74], [-1.521, 1.431, 10.722], [-6.087, 0.169, 10.943], [-9.1, 0.17, 10.94], [-3.041, 0.166, 10.944], [-12.154, 0.167, 10.943], [-6.086, 2.694, 10.971], [-9.102, 2.692, 10.968], [-3.037, 2.691, 10.98], [-12.158, 2.689, 10.979], [-4.581, 0.824, 14.022], [-10.647, 0.844, 13.996], [-1.51, 0.136, 14.238], [-11.673, 2.908, 15.573], [-3.533, 2.9, 15.567], [-7.603, 2.898, 15.682], [-1.529, 1.466, 16.479], [-5.584, 1.431, 16.509], [-9.621, 1.428, 16.496], [-11.659, 0.006, 17.546], [-7.606, -0.038, 17.41], [-3.541, 0.008, 17.553], [-9.622, 2.564, 18.88], [-5.569, 2.577, 18.884], [-1.521, 2.576, 18.912], [-7.595, 1.17, 19.918], [-3.562, 1.179, 19.924], [-11.635, 1.16, 19.921], [-9.622, -0.232, 20.963], [-5.571, -0.223, 20.964], [-1.518, -0.23, 20.943], [-7.591, 2.399, 22.399], [-3.533, 2.354, 22.283], [-11.656, 2.347, 22.278]]}}], "notes_on_the_results": {"notes": ["the search could add or remove atoms at the chemical potentials given, as if from a reservoir, and the interface energy includes what that gained; had the two crystals been their only source, with pure elements left over, the same cells would give 1.24 J/m², or less if those elements reacted in turn", "the valence edge is the highest level on the k-mesh, without spin–orbit coupling, so the gap and the hole barrier may be a little over this method's converged values"]}, "run_times": ["structure search with the learned potential PET-MAD, 8 runs (143 to 202 atoms): 449 to 1,368 s each on 16 vCPUs (AMD EPYC, Intel Xeon).", "r²SCAN relaxation, 4 runs (150 to 202 atoms): 271 to 1,242 s each on 16 vCPUs (Intel Xeon).", "r²SCAN single point (202 atoms): 585 s on 60 vCPUs (AMD EPYC).", "r²SCAN single point, 3 runs (150 to 194 atoms): 244 to 396 s each on 16 vCPUs (Intel Xeon)."]}